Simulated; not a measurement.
{"formula": "Mg3Ag2Zn2Ga4", "space_group": "P-3m1", "property": "orbital make-up of the electronic states", "method": {"name": "r²SCAN, with Löwdin's projections of the states", "program": "our DFT code", "known_error": "In our tests on 61 crystals, our DFT code and VASP agreed within 0.05 eV on a centre and 1 point on a share nine times in ten, but another choice of orbitals often changes a share by 10 to 60% of itself, and typically moves a centre by 0.1 eV, or by 0.3 for an early metal's d and 0.7 for a metal's p."}, "notes": ["Our DFT code projects the states on free atoms' orbitals, made orthogonal by Löwdin's method, and our own script averages over energy, so counts and shares are approximate.", "A shell's centre is the mean energy of the middle 80% of its filled states, over all its element's atoms, and its marks are the means around their 10% and 90% points. Its count includes its share of the bonds, so a formally empty shell has one too.", "In our tests against measurement (in arXiv:1505.05245 and arXiv:2007.11150), r²SCAN put the d states of Zn and Cd 1.6 to 3.2 eV too high.", "Energies are from the Fermi level, and states are counted down to −12 eV, or −17 for Zn 3d, Ga 4s and Ga 4p. A shell may have gaps between its marks, so its centre is a mean and needn't be a level. Weight in a distant band can pull a mark far out, and the centre too.", "Densities of states are of both spins, and are converged to about 5%, except beside narrow peaks and in dips. Those at the Fermi level are averaged over about 0.1 eV, so beside a steep edge they take in its tail.", "The rest of the states lies in shells that aren't named, such as most elements' outer s, or in no orbital, as between the atoms. Most metals' empty p shells aren't projected on, so their neighbours' counts and shares take in part of that weight."], "caution": "The crystal's structure or ground state is in some doubt; see the notes after the results.", "values": {"filled_shells": {"Ag 4d": {"electrons_per_atom": 9.8, "centre_eV": -5.51, "lower_mark_eV": -6.3, "upper_mark_eV": -4.5}, "Zn 3d": {"electrons_per_atom": 9.9, "centre_eV": -7.67, "lower_mark_eV": -8.0, "upper_mark_eV": -7.5}, "Ga 4s": {"electrons_per_atom": 1.5, "centre_eV": -6.19, "lower_mark_eV": -8.9, "upper_mark_eV": -1.8}, "Ga 4p": {"electrons_per_atom": 2.9, "centre_eV": -2.82, "lower_mark_eV": -6.7, "upper_mark_eV": -0.5}}, "states_at_the_fermi_level_per_eV_per_atom": 0.3, "mean_states_per_eV_per_atom_in_ranges_from_the_fermi_level": {"−1.5 to 0 eV": 0.35, "−0.3 to 0 eV": 0.35, "0 to 0.3 eV": 0.28, "0 to 1.5 eV": 0.25}, "shares_at_the_fermi_level_percent": {"Ga 4p": 65, "Ga 4s": 7, "Ag 4d": 4, "Zn 3d": 1, "the rest": 24}, "states_at_the_fermi_level_per_eV_per_atom_of_its_element": {"Ag 4d": 0.058, "Zn 3d": 0.01, "Ga 4s": 0.056, "Ga 4p": 0.54}}, "structure": {"cell": {"a": 4.37, "c": 12.202}, "sites": [["Mg", "1a", 0, 0, 0], ["Mg", "2c", 0, 0, 0.2646], ["Ag", "2d", "1/3", "2/3", 0.0912], ["Zn", "2d", "1/3", "2/3", 0.635], ["Ga", "2d", "1/3", "2/3", 0.4249], ["Ga", "2d", "1/3", "2/3", 0.8488]], "relaxed_in": "r²SCAN", "starting_structure": "a calculated one from the Alexandria database"}, "ground_state": {"method": "r²SCAN", "program": "our DFT code", "energy_above_hull_meV_per_atom": 73, "magnetic_order": "none"}, "notes_on_the_results": {"notes": ["Within 1.5 eV of the Fermi level the density of states, per eV and atom and averaged over about 0.1 eV, is highest (0.39) at −0.60 eV. Within 1.5 eV of the Fermi level it is lowest (0.22) at +1.05 eV.", "The remaining notes are on the crystal's structure and ground state.", "The crystal's relaxation moved far from the starting structure."]}, "run_times": {"this_property": ["Our DFT code, r²SCAN single point with density of states (11 atoms, 243 k-points, 1,734-point k-mesh for the density of states): 19 s on 16 vCPUs (AMD EPYC)."]}}